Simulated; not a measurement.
{"series": "Core levels after adsorption of compounds of Mo on bare Co(0001)", "what_changes": "the ligands", "about": "These values are gathered from the members' own records, and the series may have further members that aren't given here. A pair of members is compared in the methods that have both. The methods disagree on it if two put it in opposite orders, each by more than any stated margin, and it's otherwise too close to tell if one is within that margin. Signs are counted likewise. A percentage is null where the mean size is within the margin. Agreement between methods doesn't show that they're right.", "quantities": [{"quantity": "Mo 3d5/2 binding energy from the Fermi level, in eV", "methods_and_checks": ["Plane-wave PAW DFT in VASP 6.6.1, as the difference of total energies with and without a core hole, corrected on a surface for the hole's periodic images. Each functional takes the same structure, which r²SCAN+rVV10 in our DFT code relaxed, mostly from a learned potential's proposal. Each element's binding energies are tied to one measured line, so the functionals' agreement on their size shows little, and it's their changes between members that test them. The runs have a frozen core, and on our test molecules r²SCAN's 2p shifts of Al, Si, P and S were on average 6 to 7% larger than all-electron PySCF's, by up to 0.6 eV, and some metals' were off by as large a share or more. A small shift whose initial- and final-state parts nearly cancel can be off by a larger one. A member with unlike atoms of an element gives the sort that its note names. Unless the quantity names an element, that atom can be of another element from one member to the next, as the one that binds comes first. Outside metals each face has its own zero, its vacuum level, so a change of binding energy between faces includes that of their potentials, and spectra wouldn't show it as it stands. Members can differ in their site and coverage, and their own records have the known errors."], "members": [{"member": "MoO2Cl2", "note": "3d5/2 of Mo in MoO2Cl2, bonded to 2 O and 2 Cl, and to Co of the surface; its own record has a doubt; its sort is unchecked against measurements", "r²SCAN": 229.27, "RPBE": 229.2, "PBEsol": 229.2}, {"member": "MoOCl4", "note": "3d5/2 of Mo in MoOCl4, bonded to O and 4 Cl, and to 2 Co of the surface; its own record has a doubt; its sort is unchecked against measurements", "r²SCAN": 228.51, "RPBE": 228.62, "PBEsol": 228.61}, {"member": "MoCl5", "note": "3d5/2 of Mo in MoCl5, bonded to 5 Cl, and to 4 Co of the surface; its own record has a doubt; its sort is unchecked against measurements", "r²SCAN": 228.23, "RPBE": 228.31, "PBEsol": 228.37}, {"member": "MoF6", "note": "3d5/2 of Mo in MoF6, bonded to 6 F; its own record has a doubt; its sort is unchecked against measurements", "r²SCAN": 229.88, "RPBE": 229.99, "PBEsol": 230.08}, {"member": "Mo(CO)6", "note": "", "r²SCAN": 227.86, "RPBE": 227.89, "PBEsol": 227.84}, {"member": "Mo(C6H6)2", "note": "3d5/2 of Mo in Mo(C6H6)2, bonded to 8 C, and to 4 Co of the surface; its own record has a doubt; its sort is unchecked against measurements", "r²SCAN": 227.78, "RPBE": 227.77, "PBEsol": 227.79}], "agreement": {"margin": 0.1, "all methods": {"on_each_member's_sign": {"agree": 6, "disagree": 0}, "on_each_pair's_order": {"agree": 14, "disagree": 0, "too_close_to_tell": 1}}, "RPBE against r²SCAN": {"on_each_member's_sign": {"agree": 6, "disagree": 0}, "on_each_pair's_order": {"agree": 14, "disagree": 0, "too_close_to_tell": 1}, "mean_difference": 0.0417, "mean_absolute_difference_as_percent_of_the_mean_size": 0.0, "mean_absolute_difference_in_changes_between_members_as_percent_of_their_mean_size": 8.7}, "PBEsol against r²SCAN": {"on_each_member's_sign": {"agree": 6, "disagree": 0}, "on_each_pair's_order": {"agree": 14, "disagree": 0, "too_close_to_tell": 1}, "mean_difference": 0.06, "mean_absolute_difference_as_percent_of_the_mean_size": 0.0, "mean_absolute_difference_in_changes_between_members_as_percent_of_their_mean_size": 12.8}}}, {"quantity": "shift of the named atom's line from the free molecule's, in eV", "methods_and_checks": ["Plane-wave PAW DFT in VASP 6.6.1, as the difference of total energies with and without a core hole, corrected on a surface for the hole's periodic images. Each functional takes the same structure, which r²SCAN+rVV10 in our DFT code relaxed, mostly from a learned potential's proposal. Each element's binding energies are tied to one measured line, so the functionals' agreement on their size shows little, and it's their changes between members that test them. The runs have a frozen core, and on our test molecules r²SCAN's 2p shifts of Al, Si, P and S were on average 6 to 7% larger than all-electron PySCF's, by up to 0.6 eV, and some metals' were off by as large a share or more. A small shift whose initial- and final-state parts nearly cancel can be off by a larger one. A member with unlike atoms of an element gives the sort that its note names. Unless the quantity names an element, that atom can be of another element from one member to the next, as the one that binds comes first. Outside metals each face has its own zero, its vacuum level, so a change of binding energy between faces includes that of their potentials, and spectra wouldn't show it as it stands. Members can differ in their site and coverage, and their own records have the known errors."], "members": [{"member": "MoO2Cl2", "note": "3d5/2 of Mo in MoO2Cl2, bonded to 2 O and 2 Cl, and to Co of the surface; counted from free MoO2Cl2's Mo bonded to 2 O and 2 Cl; its own record has a doubt; its sort is unchecked against measurements", "r²SCAN": -5.33, "RPBE": -5.17, "PBEsol": -4.84}, {"member": "MoOCl4", "note": "3d5/2 of Mo in MoOCl4, bonded to O and 4 Cl, and to 2 Co of the surface; counted from free MoOCl4's Mo bonded to O and 4 Cl; its own record has a doubt; its sort is unchecked against measurements", "r²SCAN": -6.55, "RPBE": -6.15, "PBEsol": -5.82}, {"member": "MoF6", "note": "3d5/2 of Mo in MoF6, bonded to 6 F; counted from free MoF6's Mo bonded to 6 F; its own record has a doubt; its sort is unchecked against measurements", "r²SCAN": -8.77, "RPBE": -8.14, "PBEsol": -7.73}, {"member": "Mo(CO)6", "note": "", "r²SCAN": -1.97, "RPBE": -2.04, "PBEsol": -1.85}, {"member": "Mo(C6H6)2", "note": "3d5/2 of Mo in Mo(C6H6)2, bonded to 8 C, and to 4 Co of the surface; counted from free Mo(C6H6)2's Mo bonded to 12 C; its own record has a doubt; its sort is unchecked against measurements", "r²SCAN": 0.37, "RPBE": 0.1, "PBEsol": 0.33}], "agreement": {"margin": 0.1, "all methods": {"on_each_member's_sign": {"agree": 4, "disagree": 0, "too_close_to_tell": 1}, "on_each_pair's_order": {"agree": 10, "disagree": 0}}, "RPBE against r²SCAN": {"on_each_member's_sign": {"agree": 4, "disagree": 0, "too_close_to_tell": 1}, "on_each_pair's_order": {"agree": 10, "disagree": 0}, "mean_difference": 0.17, "mean_absolute_difference_as_percent_of_the_mean_size": 6.7, "mean_absolute_difference_in_changes_between_members_as_percent_of_their_mean_size": 9.9}, "PBEsol against r²SCAN": {"on_each_member's_sign": {"agree": 5, "disagree": 0}, "on_each_pair's_order": {"agree": 10, "disagree": 0}, "mean_difference": 0.468, "mean_absolute_difference_as_percent_of_the_mean_size": 10.5, "mean_absolute_difference_in_changes_between_members_as_percent_of_their_mean_size": 12.1}}}, {"quantity": "Cl 2p3/2 binding energy from the Fermi level, in eV", "methods_and_checks": ["Plane-wave PAW DFT in VASP 6.6.1, as the difference of total energies with and without a core hole, corrected on a surface for the hole's periodic images. Each functional takes the same structure, which r²SCAN+rVV10 in our DFT code relaxed, mostly from a learned potential's proposal. Each element's binding energies are tied to one measured line, so the functionals' agreement on their size shows little, and it's their changes between members that test them. The runs have a frozen core, and on our test molecules r²SCAN's 2p shifts of Al, Si, P and S were on average 6 to 7% larger than all-electron PySCF's, by up to 0.6 eV, and some metals' were off by as large a share or more. A small shift whose initial- and final-state parts nearly cancel can be off by a larger one. A member with unlike atoms of an element gives the sort that its note names. Unless the quantity names an element, that atom can be of another element from one member to the next, as the one that binds comes first. Outside metals each face has its own zero, its vacuum level, so a change of binding energy between faces includes that of their potentials, and spectra wouldn't show it as it stands. Members can differ in their site and coverage, and their own records have the known errors."], "members": [{"member": "MoO2Cl2", "note": "2p3/2 of Cl in MoO2Cl2, bonded to Mo, and to 2 Co of the surface; its own record has a doubt; its sort is unchecked against measurements", "r²SCAN": 198.7, "RPBE": 198.71, "PBEsol": 198.74}, {"member": "MoOCl4", "note": "2p3/2 of Cl in MoOCl4, bonded to Mo, and to 3 Co of the surface; its sort is unchecked against measurements", "r²SCAN": 198.82, "RPBE": 198.83, "PBEsol": 198.88}, {"member": "MoCl5", "note": "2p3/2 of Cl in MoCl5, bonded to Mo, and to 3 Co of the surface; its own record has a doubt; its sort is unchecked against measurements", "r²SCAN": 199.04, "RPBE": 199.0, "PBEsol": 199.02}], "agreement": {"margin": 0.1, "all methods": {"on_each_member's_sign": {"agree": 3, "disagree": 0}, "on_each_pair's_order": {"agree": 3, "disagree": 0}}, "RPBE against r²SCAN": {"on_each_member's_sign": {"agree": 3, "disagree": 0}, "on_each_pair's_order": {"agree": 3, "disagree": 0}, "mean_difference": -0.00667, "mean_absolute_difference_as_percent_of_the_mean_size": 0.0, "mean_absolute_difference_in_changes_between_members_as_percent_of_their_mean_size": 14.7}, "PBEsol against r²SCAN": {"on_each_member's_sign": {"agree": 3, "disagree": 0}, "on_each_pair's_order": {"agree": 3, "disagree": 0}, "mean_difference": 0.0267, "mean_absolute_difference_as_percent_of_the_mean_size": 0.0, "mean_absolute_difference_in_changes_between_members_as_percent_of_their_mean_size": 23.5}}}, {"quantity": "O 1s binding energy from the Fermi level, in eV", "methods_and_checks": ["Plane-wave PAW DFT in VASP 6.6.1, as the difference of total energies with and without a core hole, corrected on a surface for the hole's periodic images. Each functional takes the same structure, which r²SCAN+rVV10 in our DFT code relaxed, mostly from a learned potential's proposal. Each element's binding energies are tied to one measured line, so the functionals' agreement on their size shows little, and it's their changes between members that test them. The runs have a frozen core, and on our test molecules r²SCAN's 2p shifts of Al, Si, P and S were on average 6 to 7% larger than all-electron PySCF's, by up to 0.6 eV, and some metals' were off by as large a share or more. A small shift whose initial- and final-state parts nearly cancel can be off by a larger one. A member with unlike atoms of an element gives the sort that its note names. Unless the quantity names an element, that atom can be of another element from one member to the next, as the one that binds comes first. Outside metals each face has its own zero, its vacuum level, so a change of binding energy between faces includes that of their potentials, and spectra wouldn't show it as it stands. Members can differ in their site and coverage, and their own records have the known errors."], "members": [{"member": "MoO2Cl2", "note": "1s of O in MoO2Cl2, bonded to Mo, and to 3 Co of the surface; its own record has a doubt; its sort is unchecked against measurements", "r²SCAN": 530.42, "RPBE": 530.53, "PBEsol": 530.76}, {"member": "MoOCl4", "note": "1s of O in MoOCl4, bonded to Mo, and to 3 Co of the surface; its sort is unchecked against measurements", "r²SCAN": 530.43, "RPBE": 530.65, "PBEsol": 530.92}, {"member": "Mo(CO)6", "note": "", "r²SCAN": 530.78, "RPBE": 530.79, "PBEsol": 530.92}], "agreement": {"margin": 0.1, "all methods": {"on_each_member's_sign": {"agree": 3, "disagree": 0}, "on_each_pair's_order": {"agree": 1, "disagree": 0, "too_close_to_tell": 2}}, "RPBE against r²SCAN": {"on_each_member's_sign": {"agree": 3, "disagree": 0}, "on_each_pair's_order": {"agree": 2, "disagree": 0, "too_close_to_tell": 1}, "mean_difference": 0.113, "mean_absolute_difference_as_percent_of_the_mean_size": 0.0, "mean_absolute_difference_in_changes_between_members_as_percent_of_their_mean_size": 58.3}, "PBEsol against r²SCAN": {"on_each_member's_sign": {"agree": 3, "disagree": 0}, "on_each_pair's_order": {"agree": 1, "disagree": 0, "too_close_to_tell": 2}, "mean_difference": 0.323, "mean_absolute_difference_as_percent_of_the_mean_size": 0.1, "mean_absolute_difference_in_changes_between_members_as_percent_of_their_mean_size": 97.2}}}, {"quantity": "shift from the substrate's own line, of a surface atom that the species has changed, in eV", "methods_and_checks": ["Plane-wave PAW DFT in VASP 6.6.1, as the difference of total energies with and without a core hole, corrected on a surface for the hole's periodic images. Each functional takes the same structure, which r²SCAN+rVV10 in our DFT code relaxed, mostly from a learned potential's proposal. Each element's binding energies are tied to one measured line, so the functionals' agreement on their size shows little, and it's their changes between members that test them. The runs have a frozen core, and on our test molecules r²SCAN's 2p shifts of Al, Si, P and S were on average 6 to 7% larger than all-electron PySCF's, by up to 0.6 eV, and some metals' were off by as large a share or more. A small shift whose initial- and final-state parts nearly cancel can be off by a larger one. A member with unlike atoms of an element gives the sort that its note names. Unless the quantity names an element, that atom can be of another element from one member to the next, as the one that binds comes first. Outside metals each face has its own zero, its vacuum level, so a change of binding energy between faces includes that of their potentials, and spectra wouldn't show it as it stands. Members can differ in their site and coverage, and their own records have the known errors."], "members": [{"member": "MoO2Cl2", "note": "2p3/2 of surface Co bonded to 9 Co, and to O of the species; its own record has a doubt; its sort is unchecked against measurements", "r²SCAN": -0.09, "RPBE": -0.17, "PBEsol": -0.18}, {"member": "MoOCl4", "note": "2p3/2 of surface Co bonded to 9 Co, and to O of the species; its own record has a doubt; its sort is unchecked against measurements", "r²SCAN": -0.04, "RPBE": -0.07, "PBEsol": -0.08}, {"member": "MoCl5", "note": "2p3/2 of surface Co bonded to 9 Co, and to Cl and Mo of the species; its own record has a doubt; its sort is unchecked against measurements", "r²SCAN": -0.2, "RPBE": -0.18, "PBEsol": -0.17}, {"member": "MoF6", "note": "2p3/2 of surface Co bonded to 9 Co, and to F of the species; its own record has a doubt; its sort is unchecked against measurements", "r²SCAN": -0.15, "RPBE": -0.18, "PBEsol": -0.17}, {"member": "Mo(CO)6", "note": "2p3/2 of surface Co bonded to 9 Co, and to C and Mo of the species; its own record has a doubt; its sort is unchecked against measurements", "r²SCAN": -0.01, "RPBE": 0.01, "PBEsol": -0.01}, {"member": "Mo(C6H6)2", "note": "2p3/2 of surface Co bonded to 9 Co, and to 3 C of the species; its own record has a doubt; its sort is unchecked against measurements", "r²SCAN": 0.04, "RPBE": -0.01, "PBEsol": -0.02}], "agreement": {"margin": 0.1, "all methods": {"on_each_member's_sign": {"agree": 2, "disagree": 0, "too_close_to_tell": 4}, "on_each_pair's_order": {"agree": 5, "disagree": 0, "too_close_to_tell": 10}}, "RPBE against r²SCAN": {"on_each_member's_sign": {"agree": 2, "disagree": 0, "too_close_to_tell": 4}, "on_each_pair's_order": {"agree": 7, "disagree": 0, "too_close_to_tell": 8}, "mean_difference": -0.025, "mean_absolute_difference_as_percent_of_the_mean_size": null, "mean_absolute_difference_in_changes_between_members_as_percent_of_their_mean_size": 42.5}, "PBEsol against r²SCAN": {"on_each_member's_sign": {"agree": 2, "disagree": 0, "too_close_to_tell": 4}, "on_each_pair's_order": {"agree": 5, "disagree": 0, "too_close_to_tell": 10}, "mean_difference": -0.03, "mean_absolute_difference_as_percent_of_the_mean_size": null, "mean_absolute_difference_in_changes_between_members_as_percent_of_their_mean_size": 47.9}}}, {"quantity": "C 1s binding energy from the Fermi level, in eV", "methods_and_checks": ["Plane-wave PAW DFT in VASP 6.6.1, as the difference of total energies with and without a core hole, corrected on a surface for the hole's periodic images. Each functional takes the same structure, which r²SCAN+rVV10 in our DFT code relaxed, mostly from a learned potential's proposal. Each element's binding energies are tied to one measured line, so the functionals' agreement on their size shows little, and it's their changes between members that test them. The runs have a frozen core, and on our test molecules r²SCAN's 2p shifts of Al, Si, P and S were on average 6 to 7% larger than all-electron PySCF's, by up to 0.6 eV, and some metals' were off by as large a share or more. A small shift whose initial- and final-state parts nearly cancel can be off by a larger one. A member with unlike atoms of an element gives the sort that its note names. Unless the quantity names an element, that atom can be of another element from one member to the next, as the one that binds comes first. Outside metals each face has its own zero, its vacuum level, so a change of binding energy between faces includes that of their potentials, and spectra wouldn't show it as it stands. Members can differ in their site and coverage, and their own records have the known errors."], "members": [{"member": "Mo(CO)6", "note": "", "r²SCAN": 285.13, "RPBE": 285.17, "PBEsol": 285.38}, {"member": "Mo(C6H6)2", "note": "1s of C in Mo(C6H6)2, bonded to H and 2 C, and to 3 Co of the surface; its own record has a doubt; its sort is unchecked against measurements", "r²SCAN": 284.6, "RPBE": 284.64, "PBEsol": 284.75}], "agreement": {"margin": 0.1, "all methods": {"on_each_member's_sign": {"agree": 2, "disagree": 0}, "on_each_pair's_order": {"agree": 1, "disagree": 0}}, "RPBE against r²SCAN": {"on_each_member's_sign": {"agree": 2, "disagree": 0}, "on_each_pair's_order": {"agree": 1, "disagree": 0}, "mean_difference": 0.04, "mean_absolute_difference_as_percent_of_the_mean_size": 0.0, "mean_absolute_difference_in_changes_between_members_as_percent_of_their_mean_size": 0.0}, "PBEsol against r²SCAN": {"on_each_member's_sign": {"agree": 2, "disagree": 0}, "on_each_pair's_order": {"agree": 1, "disagree": 0}, "mean_difference": 0.2, "mean_absolute_difference_as_percent_of_the_mean_size": 0.1, "mean_absolute_difference_in_changes_between_members_as_percent_of_their_mean_size": 18.9}}}]}